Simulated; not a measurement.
{"formula": "La2Hf2O7", "space_group": "Fd-3m", "property": "the optical frequencies, with the atoms that move in each", "method": {"name": "lattice dynamics at Γ, starting from the crystal as relaxed in r²SCAN+D4", "program": "our DFT code", "run_in": "r²SCAN+D4", "as_run": ["Our DFT code calculated the vibrations at Γ from displacements in r²SCAN+D4, for the relaxed crystal."], "in_general": "The harmonic frequencies at the zone centre of the primitive cell are calculated in the ground state's own method and magnetic order, for a metal or an insulator. They leave out the longitudinal shift, anharmonicity and the rest of the zone, so they can't show that a crystal is stable. Against 15 or more crystals' measurements, r²SCAN's and HSE06's highest frequency was typically 2 or 3% off, more if soft. Our DFT code gives the force constants, or VASP the forces on displaced atoms, from which our own scripts take them. The scripts impose the crystal's symmetry and the acoustic sum rule, and find the modes."}, "notes": ["Our DFT code calculated the vibrations at Γ from displacements in r²SCAN+D4, for the relaxed crystal."], "structure": {"origin_choice": 2, "cell": {"a": 10.753}, "sites": [["La", "16c", 0, 0, 0], ["Hf", "16d", 0.5, 0.5, 0.5], ["O", "8a", 0.125, 0.125, 0.125], ["O", "48f", 0.4199, 0.125, 0.125]], "relaxed_in": "r²SCAN+D4", "starting_structure": "a calculated one from the Materials Project"}, "values": {"lowest_optical_vibration_at_Γ_in_cm⁻¹": 54, "highest_vibration_at_Γ_without_the_longitudinal_shift_in_cm⁻¹": 761}, "notes_on_the_results": {"notes": ["Optical vibrations at Γ in cm⁻¹, each with the element that has the largest share of its kinetic energy: 54 (×3, 97% La), 87 (×3, 49% Hf), 89 (×2, 62% La), 106 (×3, 95% Hf), 134 (×2, 46% O), 135 (×3, 84% La), 168 (×3, 59% Hf), 206 (94% Hf), 239 (×3, 98% O), 247 (×3, 100% O), 265 (86% La), 279 (×3, 98% O), 291 (×3, 55% O), 304 (×3, 100% O), 318 (×2, 100% O), 320 (×2, 50% O), 358 (×3, 92% O), 364 (88% O), 394 (×3, 100% O), 494 (100% O), 500 (×3, 96% O), 517 (×3, 100% O), 568 (×3, 99% O), 584 (×3, 100% O), 761 (×3, 100% O). In a polar crystal these are the transverse frequencies.", "Each element's frequency in cm⁻¹, if one of its atoms moved in every primitive cell, all in step, with the other atoms held, as a root mean square over sites and directions: La 146, Hf 174 and O 430. The root mean square of all the frequencies at Γ, with the three acoustic ones as zero, is 357 cm⁻¹."]}, "run_times": {"this_calculation": ["Our DFT code, r²SCAN+D4 finite-difference Γ-point phonons with their ground state (22 atoms, 3×3×3 k-mesh): 33 s on 16 vCPUs (AMD EPYC)."]}}